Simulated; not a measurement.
{"formula": "Tl2Hg3Te4", "space_group": "C2/c", "property": "electric field gradients and quadrupole couplings", "method": {"name": "r²SCAN+rVV10", "program": "dft", "known_error": "These runs use's own PAW data, which differ from the ground state's."}, "notes": ["The gradients are for atoms at rest. Vzz is the tensor's principal value of largest size. A coupling is the size of eQVzz/h, for the isotope's tabulated quadrupole moment Q (Stone, IAEA, INDC(NDS)-0833, 2021). A site's number counts its element's sites in the structure's order.", "Spin–orbit coupling is left out, which can move the gradients at and beside Tl, Hg and Te. In our tests it moved some heavy elements' by next to nothing, and Bi's in Bi₂Se₃ by over half.", "The remaining notes are on the crystal's structure and ground state.", "Without spin–orbit coupling, a narrow gap in r²SCAN+rVV10 of a compound of Sb, Te, Hg or Tl can be too wide as well as too narrow.", "With spin–orbit coupling a gap in r²SCAN+rVV10 is usually too narrow, so it needn't be nearer the real one than the gap without."], "caution": "Some of these results are doubtful; see the notes after them.", "values": {"sites": {"Tl": {"Vzz_1e21_V_per_m2": 7.71, "asymmetry": 0.91}, "Hg1": {"Vzz_1e21_V_per_m2": 8.28, "asymmetry": 0.13, "Vzz_axis": "at 67° to its shortest bond (to Te)", "isotope": "201Hg", "quadrupole_coupling_size_MHz": 77.5, "highest_NQR_line_MHz": 38.9}, "Hg2": {"Vzz_1e21_V_per_m2": -53.3, "asymmetry": 0.21, "Vzz_axis": "towards a neighbouring Te", "isotope": "201Hg", "quadrupole_coupling_size_MHz": 499, "highest_NQR_line_MHz": 251}, "Te1": {"Vzz_1e21_V_per_m2": -30.3, "asymmetry": 0.99}, "Te2": {"Vzz_1e21_V_per_m2": 30.4, "asymmetry": 0.87}}}, "structure": {"cell": {"a": 12.718, "b": 7.432, "c": 13.809, "beta": 117.38}, "sites": [["Tl", "8f", 0.1561, 0.0887, 0.0424], ["Hg", "4e", 0, 0.1399, 0.25], ["Hg", "8f", 0.0571, 0.3749, 0.6521], ["Te", "8f", 0.1064, 0.3658, 0.4368], ["Te", "8f", 0.1872, 0.0964, 0.7698]], "relaxed_in": "r²SCAN+rVV10", "starting_structure": "a measured one from the Crystallography Open Database"}, "ground_state": {"method": "r²SCAN+rVV10", "program": "dft", "energy_above_hull_meV_per_atom": 0, "magnetic_order": "none"}, "notes_on_the_results": {"notes": ["We haven't compared a gradient at Tl, Hg1 and Hg2 with measurement, so the known error doesn't cover it.", "Where the asymmetry is near 1, Vzz's sign and axis say little.", "The remaining notes are on the crystal's structure and ground state.", "The ground state's band edges weren't searched for again with spin–orbit coupling, so its gap with that may be too wide."]}, "run_times": {"this_property": ["r²SCAN+rVV10 single point with electric field gradients (18 atoms, 60 k-points): 32 s on 4 vCPUs (Intel Xeon)."]}}